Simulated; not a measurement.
{"material": "amorphous Zr₅₁Si₃₅Hf₁₄ oxide", "nominal_atomic_percent": {"Hf": 4.67, "O": 66.67, "Si": 11.67, "Zr": 17.0}, "how_its_cells_were_made": "The learned potential PET-MAD-S 1.6 cooled 6 melts of about 100 atoms (starting temperature 3700 to 4300 K) at 81 to 94 K/ps, with its pressure corrected to DFT's, to 45% of their starting temperature, and then to 300 K in a few ps. VASP, in r²SCAN+rVV10 without spin, then relaxed each glass's atoms and volume at 0 K. Springs kept the hot anions from pairing. So fast a quench leaves more disorder than a real glass has, and the composition may really crystallise or unmix.", "cell": "Number 6 of 6. One cell's values scatter about the glass's.", "atoms_in_the_cell": {"Hf": 5, "O": 66, "Si": 11, "Zr": 17}, "structure": {"method": "A learned potential's quench, last relaxed in r²SCAN+rVV10 by our DFT code.", "cubic_cell_side_angstrom": 10.932, "positions_angstrom": {"Hf": [[2.18, 9.83, 10.12], [5.23, 4.23, 6.86], [3.11, 10.02, 7.0], [10.19, 8.08, 3.68], [2.84, 1.81, 1.87]], "O": [[9.43, 6.28, 4.14], [4.79, 9.0, 1.84], [5.42, 6.99, 9.15], [7.74, 7.07, 1.7], [8.61, 9.25, 3.28], [1.87, 8.77, 8.42], [2.79, 0.31, 8.57], [10.12, 7.48, 8.77], [3.68, 2.84, 3.59], [7.8, 3.27, 0.15], [9.77, 5.42, 0.82], [10.02, 0.9, 4.31], [5.41, 4.21, 4.73], [9.49, 8.64, 5.69], [3.19, 7.67, 4.38], [6.57, 10.36, 2.6], [8.0, 4.13, 5.0], [9.1, 1.13, 10.14], [2.12, 8.76, 1.03], [7.82, 6.0, 10.11], [6.54, 1.77, 9.1], [8.88, 1.83, 6.92], [3.1, 0.18, 5.22], [1.49, 3.33, 2.15], [0.7, 9.34, 3.96], [5.82, 5.12, 0.32], [5.18, 6.58, 2.82], [4.08, 8.13, 6.95], [1.51, 3.49, 7.64], [3.02, 5.6, 1.77], [6.05, 2.44, 6.44], [9.59, 3.6, 9.16], [5.39, 0.58, 0.44], [4.9, 0.15, 7.11], [10.45, 2.92, 0.62], [9.98, 3.88, 3.41], [6.76, 10.34, 8.69], [10.25, 8.35, 1.4], [1.06, 10.24, 6.58], [4.14, 9.54, 9.95], [0.15, 10.14, 10.17], [6.01, 6.08, 6.74], [7.66, 8.36, 7.44], [8.13, 8.71, 10.2], [9.33, 10.2, 8.28], [2.32, 0.95, 0.07], [8.81, 1.38, 2.12], [0.78, 6.78, 10.92], [3.72, 5.67, 7.44], [1.3, 0.9, 2.81], [0.24, 1.37, 8.63], [4.14, 2.35, 9.38], [6.62, 1.88, 4.07], [5.96, 4.41, 8.87], [1.07, 7.01, 2.64], [1.05, 2.27, 5.48], [2.18, 4.77, 5.26], [3.6, 2.9, 6.32], [6.86, 8.09, 4.86], [10.26, 4.53, 6.08], [7.55, 10.48, 5.73], [1.81, 3.92, 10.36], [6.73, 4.1, 2.64], [4.18, 0.5, 2.77], [4.37, 3.09, 1.13], [0.79, 7.26, 6.16]], "Si": [[4.89, 6.89, 7.6], [2.04, 3.38, 6.08], [9.23, 2.73, 10.48], [5.19, 10.62, 1.79], [7.87, 8.85, 5.88], [0.82, 7.8, 1.25], [6.79, 3.52, 4.18], [7.95, 9.29, 8.74], [9.49, 4.77, 4.68], [6.26, 5.75, 9.78], [10.2, 0.26, 9.35]], "Zr": [[3.36, 7.52, 2.46], [5.76, 2.96, 10.51], [0.97, 0.19, 4.74], [4.53, 4.55, 2.56], [4.92, 0.27, 9.27], [10.58, 2.17, 2.63], [6.65, 8.21, 2.88], [2.13, 2.28, 9.32], [7.86, 5.15, 1.26], [2.56, 6.6, 5.89], [8.19, 0.32, 3.61], [9.48, 7.26, 10.59], [0.03, 8.58, 7.38], [7.16, 1.0, 7.28], [10.32, 3.05, 7.4], [4.53, 1.61, 4.93], [0.89, 4.76, 0.89]]}}, "density": {"method": "The volume that VASP's r²SCAN+rVV10 gave after the learned potential's quench.", "known_error": "It was 4% from the measured density (root mean square) in 45 oxide glasses and dense films.", "g_per_cm3": 4.84}, "thermal_conductivity": {"method": "Calculated by the harmonic theory of Allen and Feldman, in r²SCAN+rVV10 without spin, by our plane-wave PAW DFT code. That relaxed the cell's atoms again at its volume, to 0.003 eV/Å, and found its force constants by perturbation theory, at 500 eV and Γ. They were interpolated to 4×4×4 wavevectors, with the long-ranged forces of the Born charges. A mode's diffusivity sums its couplings to the others by the heat flux, and we gave that sum's delta function a Gaussian's standard deviation of 1.3 meV, which is four spacings of the lower half of the modes. The modes have Bose–Einstein statistics, and the structure is frozen at every temperature. Anharmonicity, the long free paths of sound waves, any electrons' heat and a film's interfaces are left out.", "known_error": "It usually reads low, and it failed its check on films. For about 55 bulk oxide glasses at room temperature, it gave a median 0.8 of the measured value, and 0.65 to 1.1 for eight in ten. About a quarter of those were measured as diffusivities, which we multiplied by our own heat capacities. For 19 oxide and nitride films the median was 0.8 too, but that range was 0.5 to 1.6, and it predicted the changes between one laboratory's films no better than assuming none. In–Zn and In–Ga–Zn oxides read 0.45 to 0.75, and no oxide of Hf or Zr could be checked. Other temperatures are nearly unchecked, and the cold values can be much lower still, as Si₃N₄'s was at 100 K.", "at_300_k_w_per_m_k": 0.739, "along_x_y_and_z_at_300_k_w_per_m_k": [0.79, 0.705, 0.723], "by_temperature_w_per_m_k": {"100 K": 0.372, "150 K": 0.512, "200 K": 0.613, "250 K": 0.686, "300 K": 0.739, "400 K": 0.809, "500 K": 0.849, "600 K": 0.874}}, "dielectric_response": {"method": "Perturbation theory in r²SCAN+rVV10 by our DFT code, on a shifted 2×2×2 mesh, with the ions' part from the harmonic modes at Γ. One soft mode can dominate that part in a cell.", "known_error": "These weren't themselves checked against measurements. In 356 oxide cells both constants were a median 2% above those of a method in VASP, whose static constant erred by about 25% against measured oxides. That one was 1.6 to 1.8 times too high for five of nine films with much La or Zr, and only 0.4 to 0.6 of the four highest measured constants, those of Nb₂O₅, SrTa₂O₆, LaLuO₃ and a bismuth borate.", "electronic_dielectric_constant": 3.66, "static_dielectric_constant": 15.8, "mean_born_charges_e": {"Hf": 4.85, "O": -2.22, "Si": 3.44, "Zr": 4.95}}, "run_times": ["r²SCAN+rVV10 relaxation, perturbation theory with a field and Allen–Feldman sums in our DFT code (99 atoms): 620 s on 16 vCPUs (AMD EPYC)."]}